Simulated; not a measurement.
{"fragment": "SiF3I", "formula": "SiF3I", "face": "HfSi(210)", "about": "Part of a network of reactions for the thermal atomic layer deposition of HfSi on itself. The slab was cut from the crystal at rev-vdW-DF2's lattice (a = 6.878, b = 3.778, c = 5.234 Å), and is 6.0 Å thick, with its lowest 42% of atoms held and Si outermost. In rev-vdW-DF2 it had the lowest surface energy of 39 endings of 9 low-index faces that aren't polar, each in its smallest cell, at chemical potentials midway between those of the film's equilibria with its two neighbouring solids. In rev-vdW-DF2's tests of this slab with Cl, CO and an adatom, a finer k-mesh than the energies' moved an energy of adsorption by up to 0.004 eV (0.2%), a wider cell (where the site was the same) by 0.009 eV (0.5%), and more held layers by 0.07 eV (4.1%), where the percentages are of those energies' mean size.", "method": "Plane-wave PAW DFT. rev-vdW-DF2 made the structures and vibrations, from starts that learned potentials proposed, and r²SCAN+rVV10, optB88-vdW and RPBE are single points on those structures. optB88-vdW is close kin to rev-vdW-DF2, so their agreement shows little, and RPBE has no dispersion, so it binds large fragments too weakly. A star marks what is adsorbed. Each fragment is alone in its cell on a clean face, where a film that grows is crowded and rough. Energies are electronic, with no zero-point energy unless they say so. The slab is Hf24Si24, with its lowest 20 atoms held, in a cell of 1.07 nm² by 25 Å, with a dipole correction. Its k-mesh is 2×2 shifted for structures and 3×3 for energies, which are extrapolated from a Gaussian smearing of 0.2 eV. Each energy had a search for lower electronic states. rev-vdW-DF2's also tested for a magnet, and the other methods have spin only where it found one. Free molecules and solids were relaxed in rev-vdW-DF2 too, in cells and meshes of their own, and each method has one cutoff for them and the slab. Atoms count as bonded within 1.22 times the sum of their covalent radii plus 0.1 Å, and hollows of different stacking aren't told apart. Wavenumbers are with the slab held still, so by the reduced mass the stretch of a bond to one of its atoms is too low, by up to about half where that atom is much the lighter.", "search": "The learned potential PET-MAD relaxed 112 starts, which were made by bringing the free molecule down onto the face, so a form that lies behind a barrier isn't among them. It then tried 96 changes to the lowest. Another learned potential relaxed 144 more starts. DFT relaxed 5 of the proposed structures.", "known_errors": ["Against 9 binding energies of H, O and small molecules on Ru, Rh and Ir, derived from measurements, the mean absolute error was 0.33 eV (29% of the mean size) in rev-vdW-DF2, 0.49 (43%) in r²SCAN+rVV10, 0.33 (29%) in optB88-vdW and 0.29 (25%) in RPBE. In rev-vdW-DF2, all of them were too strong. RPBE's error is mostly that of NH₃ and two alkanes, which it binds too weakly or not at all. In rev-vdW-DF2, 7 differences between them of over 0.2 eV (0.61 on average) were 25% off, and 100% had the right sign. So rev-vdW-DF2 missed our pass mark (0.2 eV and 25%, with differences under 50% off and 85% right in sign). Trends between faces are barely tested. No measured case had a halogen, a precursor or a large ligand, or was on Mo or a compound.", "A random 75 early fragments were searched again, about three times as hard and from another seed. In rev-vdW-DF2 that found a state over 0.1 eV lower (3% of a mean formation energy) in 6 of them, by at most 0.8 eV. The larger ones among them had had about 50 to 65 starts on PET-MAD, where later ones have 112."], "adsorption_energy_eV": {"reaction": "SiF3I(g) → SiF3I*", "rev-vdW-DF2": -0.7, "r²SCAN+rVV10": -0.75, "optB88-vdW": -0.77, "RPBE": -0.07, "range": "0.70 eV, 122% of their mean size (0.07 eV without RPBE)", "signs": "agree"}, "formation_energy_eV": {"reaction": "3 HF(g) + SiH4(g) + HI(g) → SiF3I* + 4 H2(g)", "rev-vdW-DF2": -5.13, "r²SCAN+rVV10": -5.48, "optB88-vdW": -5.37, "RPBE": -4.05, "range": "1.43 eV, 29% of their mean size (0.35 eV without RPBE)", "signs": "agree"}, "desorption": {"about": "Whole, by detailed balance with an ideal gas, assuming that every collision sticks with no barrier, on 15 sites a nm². It may react sooner. The adsorbate's atoms vibrate harmonically on a rigid slab, with imaginary modes and those under 50 cm⁻¹ raised to that, which understates the entropy of what is loosely bound.", "°C": [200, 300, 400], "rev-vdW-DF2_zero_point_change_on_adsorbing_eV": 0.01, "free_energy_of_adsorption_at_10_Pa_eV": {"rev-vdW-DF2": [0.52, 0.76, 1.0], "r²SCAN+rVV10": [0.47, 0.71, 0.95], "optB88-vdW": [0.45, 0.69, 0.93]}, "log10_rate_constant_per_s": {"rev-vdW-DF2": [9.3, 10.4, 11.2], "r²SCAN+rVV10": [8.8, 10.0, 10.8], "optB88-vdW": [8.6, 9.8, 10.6], "range": [0.7, 0.6, 0.6]}, "unbound_at_this_structure_or_too_weakly_bound_for_a_rate_in": ["RPBE"]}, "in_rev-vdW-DF2": {"bonded": "I to 1 Hf", "bonds_to_the_slab_Å": {"I5–Hf(s)": [3.04]}, "own_bonds_Å": {"F1–Si2": 1.58, "Si2–F3": 1.58, "Si2–F4": 1.58, "Si2–I5": 2.46}, "bader_charge_e": -0.08, "bader_charges_e": {"F1": -0.84, "Si2": 2.91, "F3": -0.85, "F4": -0.86, "I5": -0.45}, "work_function_eV": {"clean": 4.4, "with_it": 4.22}, "d_band_centre_of_the_bonded_atoms_when_clean_eV": 1.36, "largest_move_of_a_slab_atom_Å": 0.06, "wavenumbers_cm-1": "15 24 25 42 46 72 156 159 199 291 303 431 795 938 945", "poses_and_their_eV_above_it_on_the_structures_mesh": [["I to 1 Hf", 0.0], ["F to 1 Hf; I to 1 Hf", 0.08]], "structure_Å": "F1 0.00 0.00 5.07; Si2 0.06 0.48 3.56; F3 0.66 1.95 3.54; F4 1.03 -0.49 2.78; I5 -2.22 0.39 2.63; Hf(s) -1.90 0.69 -0.38"}, "run_times": ["a search for a fragment's poses with the learned potential PET-MAD (53 atoms): 468 s on 16 vCPUs (Intel Xeon).", "relaxations with a learned potential, and not DFT (53 atoms): 37 s on one shared H100.", "rev-vdW-DF2 relaxation of a slab, 6 runs (48 to 53 atoms): 69 to 226 s each on 16 vCPUs (AMD EPYC, Intel Xeon).", "rev-vdW-DF2 single point on a slab, with a search for lower electronic states, 4 runs (48 to 53 atoms): 46 to 258 s each on 16 vCPUs (AMD EPYC, Intel Xeon).", "r²SCAN+rVV10 single point on a slab, with a search for lower electronic states, 2 runs (48 to 53 atoms): 94 to 158 s each on 16 vCPUs (AMD EPYC, Intel Xeon).", "optB88-vdW single point on a slab, with a search for lower electronic states, 2 runs (48 to 53 atoms): 55 to 73 s each on 16 vCPUs (Intel Xeon).", "RPBE single point on a slab, with a search for lower electronic states, 2 runs (48 to 53 atoms): 33 to 80 s each on 16 vCPUs (AMD EPYC, Intel Xeon).", "rev-vdW-DF2 force constants of an adsorbate by finite differences in the DFT code (53 atoms): 576 s on 16 vCPUs (Intel Xeon)."]}